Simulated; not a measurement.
{"formula": "CeNiGa2", "space_group": "Cmmm", "property": "plasma frequency and Fermi velocity", "method": {"name": "r²SCAN", "program": "The DFT code and BoltzTraP2 26.3.1", "known_error": "In our tests on 28 metals, its plasma frequencies missed the measured ones by 13% in the median and were mostly too high, most of all in the magnets Fe and FeSn, at 1.7 and 2.6 times the measured."}, "notes": ["BoltzTraP2 interpolated the bands from 1014 irreducible k-points. The sums over the Fermi surface are at 300 K, without spin–orbit coupling. The plasma frequency is Drude's, unscreened. All electrons are taken to have one mean free path λ, which isn't calculated. Correlations that make electrons heavier are left out.", "These are the figures of the magnetic order that is given, and can change much with that order.", "Where Ce's 4f states lie at the Fermi level, their correlation can make the real velocity and plasma frequency far lower.", "The remaining notes are on the crystal's structure and ground state.", "r²SCAN leaves the 4f electron of trivalent Ce at the Fermi level, which can make an insulator a metal. A partly filled 4f shell has several states in r²SCAN, and a calculation can end in one that is up to 0.1 eV per atom above the lowest.", "r²SCAN can give a metal moments that are too large, or that the real one lacks, and can choose the wrong order."], "caution": "The crystal's structure or ground state is in some doubt; see the notes after the results.", "structure": {"cell": {"a": 4.176, "b": 17.429, "c": 4.165}, "sites": [["Ce", "4i", 0, 0.3586, 0], ["Ni", "4j", 0, 0.0725, 0.5], ["Ga", "2a", 0, 0, 0], ["Ga", "2c", 0.5, 0, 0.5], ["Ga", "4j", 0, 0.2096, 0.5]], "relaxed_in": "r²SCAN", "starting_structure": "a calculated one from the Materials Project"}, "values": {"plasma_frequency_eV": 3.32, "rms_fermi_velocity_1e5_m_per_s": 3.25, "resistivity_times_mean_free_path_1e-16_ohm_m2": 16.1, "lowest_plasma_frequency_eV": 1.73, "highest_plasma_frequency_eV": 3.95, "resistivity_times_mean_free_path_along_best_axis_1e-16_ohm_m2": 11.4, "resistivity_times_mean_free_path_along_worst_axis_1e-16_ohm_m2": 46.5}, "ground_state": {"method": "r²SCAN", "program": "dft", "energy_above_hull_meV_per_atom": 0, "magnetic_order": "antiferromagnetic", "kind_of_order_is_decided_in_this_method": false}, "notes_on_the_results": {"notes": ["The plasma frequency is 3.95 eV along c, 3.79 along a and 1.73 along b, with a root mean square of 3.32. On their own k-mesh, these sums have 0.76 states per eV and atom at the Fermi level.", "The resistivity times λ is 11.4 × 10⁻¹⁶ Ω m² along c, 13.0 along a and 46.5 along b, with a harmonic mean of 16.1.", "The remaining notes are on the crystal's structure and ground state.", "The magnetic order is undecided, since the lowest states are too close to rank with confidence.", "A distortion to a lower symmetry strains the crystal by up to 0.2%, which is averaged out in the structure that is given."]}, "run_times": {"this_property": ["r²SCAN single point with band energies, 6 runs (8 atoms, 576 k-points, spin-polarised): from 4.9 min (bands at 507 k-points) to 7.4 min (bands at 320 k-points) on 16 vCPUs (AMD EPYC), summing to 37 min.", "BoltzTraP2, band interpolation and Boltzmann transport, 3 runs (8 atoms, 16 bands): from 6 s (148 irreducible k-points) to 9 s (1,014 irreducible k-points) on 4 vCPUs, summing to 21 s.", "Together these used 9.8 vCPU-hours."]}}